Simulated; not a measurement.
{"formula": "Rh2InGe", "space_group": "Pmmn", "property": "optical response and colour of a metal", "method": {"name": "r²SCAN", "program": "dft", "known_error": "In our tests on 21 metals, its reflectance near 633 nm missed the measured one by 4 percentage points in the median, but by 19 to 28 in copper, TiN and AuAl₂, and in an earlier test by 38 in VN."}, "notes": ["The spectrum is that of independent particles, without local fields or spin–orbit coupling. The free electrons' damping isn't calculated, but taken as 0.1 eV. The transitions between bands are smeared by 0.1 eV, and their lifetimes, which would smooth peaks and dips, are left out.", "A reflectance is a flat surface's at normal incidence, and the colour is that of its mirror reflection in daylight. They and ε are means over polarisations. The film is free-standing and has that mean ε, and the sunlight is AM1.5G. The sphere is far smaller than the wavelength, and a value for a range is a mean over photon energy.", "The lowest plasmon is taken as the first energy at which ε₁ rises through zero with an ε₂ under 2, or under 5 if that zero is sharp. The strongest peak of energy loss can lie far higher. Over 8 eV ε₁ often grazes zero, so the plasmon can be many eV wide, and another zero could have counted. Its energy hasn't been tested against measurement."], "values": {"unscreened_plasma_energy_of_free_electrons_eV": 4.76, "least_unscreened_plasma_energy_over_polarisations_eV": 3.68, "polarisation_of_plasmon_and_onset": "along a", "lowest_plasmon_eV": 17.14, "interband_onset_eV": null, "reflectance_percent": {"450 nm": 46, "550 nm": 54, "633 nm": 54, "650 nm": 54}, "permittivity_at_633_nm": {"ε1": -1.5, "ε2": 17}, "interband_ε2": {"0.5 eV": 50, "0.75 eV": 39, "1 eV": 28, "1.25 eV": 20, "1.5 eV": 18, "2 eV": 16, "3 eV": 11, "5 eV": 10}, "plasmonic_quality_−ε1/ε2_at_633_nm": 0.09, "colour_CIELAB": {"L*": 78, "a*": -1, "b*": 6, "C*": 7}, "sunlight_absorbed_by_an_opaque_piece_percent": 43, "daylight_through_a_10_nm_film_percent": 31, "width_of_hyperbolic_range_eV": 0.0, "absorption_of_a_small_sphere_in_water_um2_per_um3": {"400 to 700 nm": 18, "700 to 1350 nm": 5.9}, "mean_interband_ε2_from_800_to_2500_nm": 30}, "structure": {"origin_choice": 2, "cell": {"a": 3.633, "b": 5.794, "c": 6.527}, "sites": [["Rh", "4e", 0.25, 0.5041, 0.1992], ["In", "2a", 0.25, 0.25, 0.5596], ["Ge", "2b", 0.25, 0.75, 0.89]], "relaxed_in": "r²SCAN", "starting_structure": "a calculated one from the Alexandria database"}, "ground_state": {"method": "r²SCAN", "program": "dft", "energy_above_hull_meV_per_atom": 41, "magnetic_order": "none"}, "notes_on_the_results": {"notes": ["The free electrons' plasma energy is 4.76 eV (5.3 along a, 3.7 along b and 5.1 along c). The plasmon is given for light polarised along a, where the crystal conducts best. That polarisation's ε₁ first rises through zero at 3.33 eV, but with an ε₂ of 6.8 that is too damped to count as a plasmon. The lowest zero that is sharp, or has little loss, is the plasmon at 17.14 eV.", "Up to 8 eV, the mean ε₂ of the transitions between bands has a local peak of 51 at 0.6 eV. For light polarised along a, the ε₂ of the transitions between bands is already over 1 at 0.3 eV, the lowest energy that is looked at, so no onset is given. A clear window, in which it stays under 1 just above the plasmon, is looked for only where the plasmon lies under 5 eV.", "At 633 nm, by axis, ε is −8.4 + 21i along a, 8.9 + 13i along b and −4.9 + 16i along c. Depending on the polarisation, it reflects 63% along a, 40% along b and 57% along c, a contrast of 23 points.", "The absorption of a small sphere of it in water has no strong, clear peak between 0.5 and 5 eV, but rises to 47 μm² per μm³ by 5 eV. The sphere's plasmon needs ε₁ near −3.5 and a small ε₂.", "From 0.92 eV to 3.60 eV, ε₁ is negative for one polarisation and positive for another, and that is the widest of several such stretches. But to count as hyperbolic it has to be larger in size than ε₂ in both, and no such range is 0.05 eV wide. Within that stretch it comes nearest at 1.33 eV, where ε is −14 + 24i along a, 6.6 + 11i along b and −12 + 25i along c."]}, "run_times": {"this_property": ["r²SCAN single point with independent-particle optics (8 atoms, 450 k-points, 225-point k-mesh for the optics, 126 bands, k·p interpolation between the k-points): 1.8 min on 4 vCPUs (AMD EPYC)."]}}